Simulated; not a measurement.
{"formula": "Zn3Fe2O7", "space_group": "Cmc2_1", "property": "relaxed structure and formation energy", "method": {"name": "r²SCAN+U (U = 2.5 eV on Fe)", "program": "dft", "known_error": "On oxides and halides with a U in our tests, it missed measured formation enthalpies by 0.03 eV per atom and volumes by 1% on average. Its competing phases and elements may have used any of our builds. Put on one zero, their energies agreed within 0.13 meV per atom in nine of ten, but about one magnetic run in fifty ended in another state."}, "notes": ["A learned potential took the relaxation's first steps, and DFT finished it. No distortion of lower symmetry was looked for, except any that an order of spins or orbitals brings, so the crystal may be unstable against one.", "The hull is built from a list of measured and predicted phases of these elements, in the same method. Most of those were relaxed by a learned potential and then loosely by DFT, which in a few left the potential's cell as it was.", "The energies of the metals with a U, and of O₂, F₂ and Cl₂, each have a shift that is fitted to measured formation enthalpies.", "A label such as Zn1 counts that element's sites, in the structure's order.", "The formation energy is relative to hcp Zn, Fe's fitted energy and O₂'s fitted energy.", "Its gap is called direct or indirect in the zone of the magnetic cell, which is twice as large as the crystal's primitive cell and folds its bands.", "In our tests on oxides, the gap in r²SCAN with a U missed measured ones by 0.5 eV on average, and was about as often too wide as too narrow.", "r²SCAN+U can choose the wrong magnetic order, or give one to a crystal that really has none."], "caution": "Some of these results are doubtful; see the notes after them.", "values": {"formation_energy_eV_per_atom": -1.449, "energy_above_hull_meV_per_atom": 116, "band_gap_eV": 0.66, "gap_is_direct": false, "least_direct_gap_eV": 0.67, "density_g_per_cm3": 5.87, "volume_Å3_per_atom": 9.9, "magnetic_order": "antiferromagnetic", "kind_of_order_is_decided_in_this_method": true, "net_moment_μB_per_formula_unit": 0.0, "dimensions_of_bonding": 3, "is_polar": true, "nearest_neighbours_Å": {"Fe–O": 1.84, "Zn–O": 1.98}, "neighbours": {"Zn1": "6 O (4 at 1.98 to 2.04 and 2 at 2.65 Å) [2 more O at 2.81 Å]", "Zn2": "6 O (4 at 1.98 to 2.05 and 2 at 2.31 to 2.47 Å) [ZnO₆ octahedron, uneven bonds, angles 71 to 110°]", "Fe": "6 O at 1.84 to 2.13 Å [FeO₆ octahedron, uneven bonds, angles 85 to 98°]", "O1": "2 Fe at 1.97 Å and 2 Zn at 2.03 and 2.04 Å", "O2": "2 Fe at 1.85 and 2.05 Å and 2 Zn at 1.98 and 2.31 Å", "O3": "2 Fe at 1.84 and 2.13 Å and 3 Zn (1 at 1.99, 1 at 2.47 and 1 at 2.65 Å)", "O4": "1 Fe at 1.90 Å and 3 Zn (1 at 1.98, 1 at 2.03 and 1 at 2.05 Å)"}, "shortest_distances_of_other_pairs_Å": {"Zn–Fe": 2.84, "Zn–Zn": 3.2, "Fe–Fe": 3.61}, "lowest_mixture_of_other_formulas": [{"formula": "ZnFe2O4", "space_group": "Fd-3m", "share_of_atoms": 0.583, "formation_energy_eV_per_atom": -1.705, "structure_is_from": "the Materials Project"}, {"formula": "ZnO", "space_group": "P6_3mc", "share_of_atoms": 0.333, "formation_energy_eV_per_atom": -1.71, "structure_is_from": "the Materials Project"}, {"formula": "O2", "share_of_atoms": 0.083}], "energy_above_that_mixture_meV_per_atom": 116}, "structure": {"cell": {"a": 17.679, "b": 5.248, "c": 5.121}, "sites": [["Zn", "4a", 0, 0.2261, 0], ["Zn", "8b", 0.196, 0.2685, 0.0718], ["Fe", "8b", 0.1035, 0.2579, 0.526], ["O", "4a", 0, 0.1449, 0.61], ["O", "8b", 0.0784, 0.4045, 0.2083], ["O", "8b", 0.1331, 0.0774, 0.816], ["O", "8b", 0.2044, 0.3621, 0.4588]], "relaxed_in": "r²SCAN+U (U = 2.5 eV on Fe)", "before_relaxation": {"source": "a calculated one from the Alexandria database", "space_group": "Cmc2_1", "cell": {"a": 18.042, "b": 5.302, "c": 5.223}, "sites": [["Zn", "4a", 0, 0.2334, 0], ["Zn", "8b", 0.1958, 0.2732, 0.0747], ["Fe", "8b", 0.1036, 0.2503, 0.5267], ["O", "4a", 0, 0.1409, 0.6096], ["O", "8b", 0.0799, 0.4124, 0.2018], ["O", "8b", 0.1332, 0.0714, 0.8289], ["O", "8b", 0.206, 0.3602, 0.4589]]}}, "notes_on_the_results": {"notes": ["Through its 6 O, Zn1 shares edges with 2 Zn and 4 Fe, and corners with 4 Zn (Zn–O–Zn 118 to 143°) and 4 Fe. Through its 6 O, Zn2 shares a face with 1 Fe, edges with 1 Zn and 2 Fe, and corners with 9 Zn (Zn–O–Zn 105 to 143°) and 2 Fe. Through its 6 O, Fe shares a face with 1 Zn, edges with 4 Zn, and corners with 4 Zn and 5 Fe (Fe–O–Fe 135 to 140°).", "No other structure of this formula was found to lie lower.", "Occupations of the d shells' natural orbitals, out of 1 for each spin, with U = 2.5 eV on Fe: Fe, majority 1.00, 0.99 × 2, 0.97, 0.75 and minority 0.37, 0.28, 0.18, 0.16, 0.11.", "The electrons with a U may settle in several states, and this is the lowest that a search found in this cell."]}, "run_times": {"relaxation_and_ground_state": ["The learned potential PET-OMat, first guess at the structure, which DFT may not use (24 atoms): 11 s on 4 vCPUs (AMD EPYC).", "r²SCAN+U single point, 4 runs (24 atoms): from 26 s (36 k-points, spin-polarised) to 34 s (48 k-points, spin-polarised) on 4 vCPUs (AMD EPYC), summing to 1.9 min.", "r²SCAN+U single point, 30 runs (spin-polarised): from 9 s (48 atoms, 12 k-points, light settings) to 2.2 min (48 atoms, 96 k-points) on 16 vCPUs (AMD EPYC), summing to 20 min.", "r²SCAN+U search for the lowest filling of the orbitals, 2 runs (spin-polarised, light settings): 23 s (24 atoms, 15 k-points) and 42 s (48 atoms, 9 k-points) on 4 vCPUs (AMD EPYC).", "r²SCAN+U relaxation, 6 runs (spin-polarised): from 35 s (24 atoms, 72 k-points, 6 steps) to 2.1 min (48 atoms, 45 k-points, 6 steps) on 16 vCPUs (AMD EPYC), summing to 6.7 min.", "r²SCAN+U single point with band energies, 3 runs (48 atoms, 96 k-points, spin-polarised): from 57 s (bands at 9 k-points) to 2.5 min (bands at 108 k-points) on 16 vCPUs (AMD EPYC), summing to 5.3 min.", "Together these used 8.6 vCPU-hours."]}}